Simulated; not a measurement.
{"material": "amorphous Ti₀.₉Al₀.₁O₁.₉₅ on 4H-SiC", "family": "amorphous insulators on GaN and silicon carbide", "design": {"channel": "4H-SiC", "host": "Ti", "guest": "Al", "share": 0.1, "nitrogen": 0}, "what": "one periodic stack of amorphous Ti₀.₉Al₀.₁O₁.₉₅ and 4H-SiC(0001), with two interfaces", "formula": "Al4Ti31C120H24O80Si120", "method": "Quenched from the melt with the learned potential PET-MAD, and partly relaxed in r²SCAN with the channel's inner planes held. The barriers use this stack's line-up, HSE06 edges for the channel, and dielectric-dependent PBE0 edges for the vibrating glass. The channel is two mirrored halves, whose backs are capped with hydrogen and face each other across a gap.", "check_against_measurements": {"summary": "Barriers for holes were compared with 18 photoemission values from three groups, mostly of simple oxides on GaN. A change of insulator within one group's values was 0.63 eV off, against 1.03 eV for predicting no change, but among the metal oxides alone it was hardly better than predicting no change. Barriers for electrons failed the same check (1.6 eV off, no better than no change), and oxynitrides, the interface's own dipole and the other properties are unchecked.", "properties": {"barrier for holes": {"bar": "missed, with an error in a change of 0.63 eV, where 0.5 was allowed and predicting no change gives 1.03", "least_change_taken_as_resolved": "0.65 eV"}}, "failed": {"barrier for electrons": "an error in a change of 1.63 eV, against a bar of 0.50 and 1.60 for predicting no change"}}, "known_limit": "Against 12 measured cases on GaN and SiC, ten of this method's conduction edges were within about 0.8 eV, as often high as low. MgO's was about 3 eV too low, and that of an oxide of Al and Ti 1.5 eV too high. So a change in the barrier for electrons between insulators was no better than predicting none.", "caveats": ["By our own rule, a cell is partly crystallised if its cations' strongest Bragg peak is over half a perfect crystal's. Glassy ones have 0.15 to 0.4 of it, and some lie between.", "The hybrid's gaps of these glasses can miss those of real films by about 2 eV either way. Silica's is 9.9 eV against a measured 8.9 (Afanas'ev and Stesmans, 2000), and MgO's barriers on GaN are 2.3 eV for holes and 0.1 for electrons, against a measured 1.2 and 2.8 (Supardan and colleagues, 2019)."], "why_null": "On GaN, this method put the conduction edge about 3 eV too low for MgO, and 1.5 eV too high for an oxide of Al and Ti, so it gives no barrier for electrons for insulators like those.", "quench_ps": 13.8, "partly_crystallised": false, "strongest_bragg_peak_of_the_cations": 0.342, "barriers_ev": {"electrons": null, "holes": 2.226}, "r2scan_gap_at_one_k_point_ev": 1.049, "largest_force_left_ev_angstrom": 0.104, "structure_from_learned_potential": {"lattice_angstrom": [[9.228, 5.328, 0.0], [-9.228, 5.328, 0.0], [0.0, 0.0, 45.555]], "sites_fractional": [["Si", 0.9996, 0.5021, 0.6017], ["Si", 0.166, 0.84, 0.6019], ["Si", 0.0021, 0.0022, 0.6004], ["Si", 0.1646, 0.3351, 0.6006], ["Si", 0.3286, 0.6658, 0.602], ["Si", 0.3391, 0.167, 0.6002], ["Si", 0.494, 0.4954, 0.6035], ["Si", 0.6672, 0.8346, 0.6009], ["Si", 0.5012, 0.0013, 0.6013], ["Si", 0.666, 0.3325, 0.6012], ["Si", 0.8331, 0.6737, 0.6023], ["Si", 0.8308, 0.1671, 0.6006], ["C", 0.1651, 0.6705, 0.5882], ["C", 0.3352, 0.0001, 0.5869], ["C", 0.1701, 0.1693, 0.5882], ["C", 0.3324, 0.5009, 0.5878], ["C", 0.4986, 0.8324, 0.5886], ["C", 0.5013, 0.3356, 0.5875], ["C", 0.6618, 0.6643, 0.5888], ["C", 0.8342, 0.0011, 0.5871], ["C", 0.6659, 0.1674, 0.5866], ["C", 0.8326, 0.5034, 0.5893], ["C", 0.9992, 0.8352, 0.5868], ["C", 0.9978, 0.3341, 0.5873], ["Si", 0.1663, 0.6675, 0.5467], ["Si", 0.3337, 0.9998, 0.546], ["Si", 0.1673, 0.1671, 0.5463], ["Si", 0.3336, 0.5004, 0.5465], ["Si", 0.4995, 0.8329, 0.5466], ["Si", 0.5003, 0.334, 0.5463], ["Si", 0.6653, 0.6658, 0.5469], ["Si", 0.8334, 1.0, 0.546], ["Si", 0.6663, 0.1668, 0.5459], ["Si", 0.8333, 0.5009, 0.547], ["Si", 0.9997, 0.8333, 0.5461], ["Si", 0.9995, 0.3336, 0.5462], ["C", 0.1667, 0.5, 0.5326], ["C", 0.3333, 0.8333, 0.5326], ["C", 0.1667, 1.0, 0.5326], ["C", 0.3333, 0.3333, 0.5326], ["C", 0.5, 0.6667, 0.5326], ["C", 0.5, 0.1667, 0.5326], ["C", 0.6667, 0.5, 0.5326], ["C", 0.8333, 0.8333, 0.5326], ["C", 0.6667, 1.0, 0.5326], ["C", 0.8333, 0.3333, 0.5326], ["C", 0.0, 0.6667, 0.5326], ["C", 0.0, 0.1667, 0.5326], ["Si", 0.1667, 0.5, 0.491], ["Si", 0.3333, 0.8333, 0.491], ["Si", 0.1667, 1.0, 0.491], ["Si", 0.3333, 0.3333, 0.491], ["Si", 0.5, 0.6667, 0.491], ["Si", 0.5, 0.1667, 0.491], ["Si", 0.6667, 0.5, 0.491], ["Si", 0.8333, 0.8333, 0.491], ["Si", 0.6667, 1.0, 0.491], ["Si", 0.8333, 0.3333, 0.491], ["Si", 0.0, 0.6667, 0.491], ["Si", 0.0, 0.1667, 0.491], ["C", 0.1667, 0.6667, 0.4772], ["C", 0.3333, 0.0, 0.4772], ["C", 0.1667, 0.1667, 0.4772], ["C", 0.3333, 0.5, 0.4772], ["C", 0.5, 0.8333, 0.4772], ["C", 0.5, 0.3333, 0.4772], ["C", 0.6667, 0.6667, 0.4772], ["C", 0.8333, 0.0, 0.4772], ["C", 0.6667, 0.1667, 0.4772], ["C", 0.8333, 0.5, 0.4772], ["C", 0.0, 0.8333, 0.4772], ["C", 0.0, 0.3333, 0.4772], ["Si", 0.1667, 0.6667, 0.4357], ["Si", 0.3333, 0.0, 0.4357], ["Si", 0.1667, 0.1667, 0.4357], ["Si", 0.3333, 0.5, 0.4357], ["Si", 0.5, 0.8333, 0.4357], ["Si", 0.5, 0.3333, 0.4357], ["Si", 0.6667, 0.6667, 0.4357], ["Si", 0.8333, 0.0, 0.4357], ["Si", 0.6667, 0.1667, 0.4357], ["Si", 0.8333, 0.5, 0.4357], ["Si", 0.0, 0.8333, 0.4357], ["Si", 0.0, 0.3333, 0.4357], ["C", 1.0, 0.5, 0.4221], ["C", 0.1667, 0.8333, 0.4221], ["C", 0.0, 0.0, 0.4221], ["C", 0.1667, 0.3333, 0.4221], ["C", 0.3333, 0.6667, 0.4221], ["C", 0.3333, 0.1667, 0.4221], ["C", 0.5, 0.5, 0.4221], ["C", 0.6667, 0.8333, 0.4221], ["C", 0.5, 1.0, 0.4221], ["C", 0.6667, 0.3333, 0.4221], ["C", 0.8333, 0.6667, 0.4221], ["C", 0.8333, 0.1667, 0.4221], ["Si", 1.0, 0.5, 0.3805], ["Si", 0.1667, 0.8333, 0.3805], ["Si", 0.0, 0.0, 0.3805], ["Si", 0.1667, 0.3333, 0.3805], ["Si", 0.3333, 0.6667, 0.3805], ["Si", 0.3333, 0.1667, 0.3805], ["Si", 0.5, 0.5, 0.3805], ["Si", 0.6667, 0.8333, 0.3805], ["Si", 0.5, 1.0, 0.3805], ["Si", 0.6667, 0.3333, 0.3805], ["Si", 0.8333, 0.6667, 0.3805], ["Si", 0.8333, 0.1667, 0.3805], ["C", 0.1667, 0.6667, 0.3666], ["C", 0.3333, 0.0, 0.3666], ["C", 0.1667, 0.1667, 0.3666], ["C", 0.3333, 0.5, 0.3666], ["C", 0.5, 0.8333, 0.3666], ["C", 0.5, 0.3333, 0.3666], ["C", 0.6667, 0.6667, 0.3666], ["C", 0.8333, 0.0, 0.3666], ["C", 0.6667, 0.1667, 0.3666], ["C", 0.8333, 0.5, 0.3666], ["C", 0.0, 0.8333, 0.3666], ["C", 0.0, 0.3333, 0.3666], ["H", 0.1667, 0.6667, 0.3431], ["H", 0.3333, 0.0, 0.3431], ["H", 0.1667, 0.1667, 0.3431], ["H", 0.3333, 0.5, 0.3431], ["H", 0.5, 0.8333, 0.3431], ["H", 0.5, 0.3333, 0.3431], ["H", 0.6667, 0.6667, 0.3431], ["H", 0.8333, 0.0, 0.3431], ["H", 0.6667, 0.1667, 0.3431], ["H", 0.8333, 0.5, 0.3431], ["H", 0.0, 0.8333, 0.3431], ["H", 0.0, 0.3333, 0.3431], ["Si", 0.9976, 0.5014, 0.0], ["Si", 0.1715, 0.8314, 0.9987], ["Si", 0.0034, 0.0022, 0.9999], ["Si", 0.1669, 0.3306, 0.0004], ["Si", 0.3299, 0.662, 0.0008], ["Si", 0.3329, 0.1665, 0.0006], ["Si", 0.4966, 0.4985, 0.0005], ["Si", 0.6668, 0.8361, 0.9982], ["Si", 0.4993, 0.001, 0.0003], ["Si", 0.663, 0.3373, 0.9996], ["Si", 0.8356, 0.6668, 0.9974], ["Si", 0.833, 0.1678, 0.9994], ["C", 0.1663, 0.6661, 0.0145], ["C", 0.3331, 0.9997, 0.0137], ["C", 0.1676, 0.1664, 0.0148], ["C", 0.332, 0.4987, 0.0148], ["C", 0.4984, 0.8325, 0.0133], ["C", 0.4973, 0.3333, 0.0146], ["C", 0.6677, 0.6678, 0.0117], ["C", 0.8342, 0.0003, 0.0134], ["C", 0.6655, 0.169, 0.0134], ["C", 0.8312, 0.5006, 0.0136], ["C", 0.0025, 0.8326, 0.0121], ["C", 0.0, 0.3338, 0.013], ["Si", 0.1665, 0.6668, 0.0554], ["Si", 0.3331, 0.9997, 0.0552], ["Si", 0.1669, 0.1667, 0.0555], ["Si", 0.333, 0.4996, 0.0556], ["Si", 0.4999, 0.8333, 0.0549], ["Si", 0.4995, 0.3333, 0.0555], ["Si", 0.6674, 0.6672, 0.0543], ["Si", 0.8335, 0.9999, 0.0548], ["Si", 0.6665, 0.1673, 0.0549], ["Si", 0.8328, 0.5003, 0.0549], ["Si", 0.0004, 0.8328, 0.0543], ["Si", 0.9999, 0.3333, 0.0548], ["C", 0.1667, 0.5, 0.069], ["C", 0.3333, 0.8333, 0.069], ["C", 0.1667, 1.0, 0.069], ["C", 0.3333, 0.3333, 0.069], ["C", 0.5, 0.6667, 0.069], ["C", 0.5, 0.1667, 0.069], ["C", 0.6667, 0.5, 0.069], ["C", 0.8333, 0.8333, 0.069], ["C", 0.6667, 1.0, 0.069], ["C", 0.8333, 0.3333, 0.069], ["C", 0.0, 0.6667, 0.069], ["C", 0.0, 0.1667, 0.069], ["Si", 0.1667, 0.5, 0.1105], ["Si", 0.3333, 0.8333, 0.1105], ["Si", 0.1667, 1.0, 0.1105], ["Si", 0.3333, 0.3333, 0.1105], ["Si", 0.5, 0.6667, 0.1105], ["Si", 0.5, 0.1667, 0.1105], ["Si", 0.6667, 0.5, 0.1105], ["Si", 0.8333, 0.8333, 0.1105], ["Si", 0.6667, 1.0, 0.1105], ["Si", 0.8333, 0.3333, 0.1105], ["Si", 0.0, 0.6667, 0.1105], ["Si", 0.0, 0.1667, 0.1105], ["C", 0.1667, 0.6667, 0.1244], ["C", 0.3333, 0.0, 0.1244], ["C", 0.1667, 0.1667, 0.1244], ["C", 0.3333, 0.5, 0.1244], ["C", 0.5, 0.8333, 0.1244], ["C", 0.5, 0.3333, 0.1244], ["C", 0.6667, 0.6667, 0.1244], ["C", 0.8333, 0.0, 0.1244], ["C", 0.6667, 0.1667, 0.1244], ["C", 0.8333, 0.5, 0.1244], ["C", 0.0, 0.8333, 0.1244], ["C", 0.0, 0.3333, 0.1244], ["Si", 0.1667, 0.6667, 0.1658], ["Si", 0.3333, 0.0, 0.1658], ["Si", 0.1667, 0.1667, 0.1658], ["Si", 0.3333, 0.5, 0.1658], ["Si", 0.5, 0.8333, 0.1658], ["Si", 0.5, 0.3333, 0.1658], ["Si", 0.6667, 0.6667, 0.1658], ["Si", 0.8333, 0.0, 0.1658], ["Si", 0.6667, 0.1667, 0.1658], ["Si", 0.8333, 0.5, 0.1658], ["Si", 0.0, 0.8333, 0.1658], ["Si", 0.0, 0.3333, 0.1658], ["C", 1.0, 0.5, 0.1795], ["C", 0.1667, 0.8333, 0.1795], ["C", 0.0, 0.0, 0.1795], ["C", 0.1667, 0.3333, 0.1795], ["C", 0.3333, 0.6667, 0.1795], ["C", 0.3333, 0.1667, 0.1795], ["C", 0.5, 0.5, 0.1795], ["C", 0.6667, 0.8333, 0.1795], ["C", 0.5, 1.0, 0.1795], ["C", 0.6667, 0.3333, 0.1795], ["C", 0.8333, 0.6667, 0.1795], ["C", 0.8333, 0.1667, 0.1795], ["Si", 1.0, 0.5, 0.2211], ["Si", 0.1667, 0.8333, 0.2211], ["Si", 0.0, 0.0, 0.2211], ["Si", 0.1667, 0.3333, 0.2211], ["Si", 0.3333, 0.6667, 0.2211], ["Si", 0.3333, 0.1667, 0.2211], ["Si", 0.5, 0.5, 0.2211], ["Si", 0.6667, 0.8333, 0.2211], ["Si", 0.5, 1.0, 0.2211], ["Si", 0.6667, 0.3333, 0.2211], ["Si", 0.8333, 0.6667, 0.2211], ["Si", 0.8333, 0.1667, 0.2211], ["C", 0.1667, 0.6667, 0.2349], ["C", 0.3333, 0.0, 0.2349], ["C", 0.1667, 0.1667, 0.2349], ["C", 0.3333, 0.5, 0.2349], ["C", 0.5, 0.8333, 0.2349], ["C", 0.5, 0.3333, 0.2349], ["C", 0.6667, 0.6667, 0.2349], ["C", 0.8333, 0.0, 0.2349], ["C", 0.6667, 0.1667, 0.2349], ["C", 0.8333, 0.5, 0.2349], ["C", 0.0, 0.8333, 0.2349], ["C", 0.0, 0.3333, 0.2349], ["H", 0.1667, 0.6667, 0.2584], ["H", 0.3333, 0.0, 0.2584], ["H", 0.1667, 0.1667, 0.2584], ["H", 0.3333, 0.5, 0.2584], ["H", 0.5, 0.8333, 0.2584], ["H", 0.5, 0.3333, 0.2584], ["H", 0.6667, 0.6667, 0.2584], ["H", 0.8333, 0.0, 0.2584], ["H", 0.6667, 0.1667, 0.2584], ["H", 0.8333, 0.5, 0.2584], ["H", 0.0, 0.8333, 0.2584], ["H", 0.0, 0.3333, 0.2584], ["O", 0.5153, 0.009, 0.6372], ["O", 0.1861, 0.4122, 0.7535], ["O", 0.4357, 0.1796, 0.8122], ["O", 0.3058, 0.6471, 0.6377], ["O", 0.0112, 0.1234, 0.9118], ["O", 0.0926, 0.7272, 0.8569], ["Ti", 0.5183, 0.178, 0.662], ["Ti", 0.6963, 0.2415, 0.8961], ["O", 0.0279, 0.8203, 0.7477], ["Ti", 0.1575, 0.4903, 0.6572], ["O", 0.5882, 0.2151, 0.8643], ["O", 0.8467, 0.6706, 0.9614], ["Ti", 0.5902, 0.6655, 0.8966], ["O", 0.7532, 0.74, 0.6946], ["O", 0.0019, 0.5226, 0.965], ["O", 0.7251, 0.8587, 0.8955], ["O", 0.5819, 0.2478, 0.7559], ["Ti", 0.3543, 0.0118, 0.9351], ["O", 0.0358, 0.0946, 0.7586], ["Ti", 0.2357, 0.5459, 0.7204], ["O", 0.3557, 0.1585, 0.6361], ["O", 0.3368, 0.2921, 0.8594], ["O", 0.0512, 0.4345, 0.6962], ["Al", 0.317, 0.4821, 0.9416], ["O", 0.8266, 0.4356, 0.9046], ["Ti", 0.0059, 0.2448, 0.7623], ["O", 0.5098, 0.1956, 0.9189], ["O", 0.6734, 0.85, 0.7424], ["O", 0.6862, 0.8543, 0.6371], ["O", 0.6475, 0.5315, 0.9147], ["Ti", 0.4029, 0.8957, 0.702], ["O", 0.322, 0.8788, 0.9087], ["O", 0.5274, 0.8259, 0.6883], ["O", 0.3052, 0.4998, 0.6874], ["O", 0.2974, 0.4295, 0.8113], ["O", 0.9374, 0.7722, 0.9013], ["O", 0.1533, 0.4758, 0.9235], ["O", 0.4995, 0.2911, 0.6887], ["O", 0.022, 0.9087, 0.6871], ["O", 0.9685, 0.6945, 0.8035], ["Ti", 0.1163, 0.8402, 0.8243], ["Ti", 0.6009, 0.4275, 0.7356], ["O", 0.1979, 0.0179, 0.9173], ["O", 0.645, 0.3566, 0.9644], ["O", 0.4986, 0.4471, 0.7655], ["Ti", 0.5139, 0.3622, 0.9371], ["O", 0.2448, 0.9877, 0.8572], ["Al", 0.1614, 0.6401, 0.9458], ["O", 0.2482, 0.7194, 0.7102], ["O", 0.1622, 0.4664, 0.8651], ["O", 0.4738, 0.4854, 0.9647], ["O", 0.1575, 0.347, 0.6365], ["O", 0.8826, 0.2592, 0.8842], ["Ti", 0.1363, 0.8345, 0.8908], ["Ti", 0.1323, 0.9948, 0.7694], ["O", 0.5043, 0.0036, 0.9635], ["O", 0.7325, 0.3563, 0.7127], ["Ti", 0.9173, 0.7569, 0.7124], ["Ti", 0.6091, 0.8719, 0.7798], ["O", 0.167, 0.8719, 0.6367], ["Ti", 0.4367, 0.0794, 0.781], ["O", 0.0101, 0.0058, 0.6366], ["O", 0.4428, 0.6269, 0.9178], ["O", 0.011, 0.4983, 0.6374], ["O", 0.3319, 0.3302, 0.9226], ["O", 0.302, 0.1033, 0.7549], ["O", 0.6513, 0.3133, 0.6369], ["Al", 0.6658, 0.0092, 0.9483], ["O", 0.5331, 0.513, 0.709], ["Ti", 0.5814, 0.7249, 0.7136], ["O", 0.4826, 0.9848, 0.736], ["Ti", 0.4021, 0.1692, 0.8516], ["O", 0.4756, 0.6956, 0.7919], ["O", 0.8384, 0.2072, 0.7418], ["O", 0.9006, 0.0509, 0.8537], ["O", 0.8351, 0.7092, 0.6372], ["O", 0.0276, 0.0218, 0.9646], ["O", 0.785, 0.5881, 0.7441], ["Ti", 0.6904, 0.0136, 0.6618], ["O", 0.9723, 0.2301, 0.8005], ["O", 0.6794, 0.0643, 0.9115], ["O", 0.336, 0.1615, 0.9643], ["O", 0.0066, 0.5373, 0.751], ["O", 0.826, 0.0039, 0.681], ["Ti", 0.3962, 0.3844, 0.6761], ["O", 0.0692, 0.9888, 0.8107], ["Ti", 0.8638, 0.6154, 0.9237], ["Ti", 0.3194, 0.4506, 0.8513], ["O", 0.2467, 0.9091, 0.7929], ["O", 0.8154, 0.1585, 0.9641], ["O", 0.3319, 0.0032, 0.6831], ["O", 0.6614, 0.855, 0.9629], ["O", 0.6159, 0.1053, 0.6882], ["Ti", 0.6611, 0.1713, 0.7302], ["O", 0.071, 0.6499, 0.913], ["O", 0.4971, 0.5973, 0.8607], ["O", 0.2334, 0.2084, 0.6775], ["O", 0.9519, 0.6322, 0.6942], ["O", 0.7694, 0.9181, 0.8004], ["Ti", 0.8512, 0.8628, 0.6604], ["O", 0.8146, 0.1547, 0.6361], ["O", 0.5595, 0.008, 0.7893], ["O", 0.2007, 0.8243, 0.9628], ["O", 0.414, 0.6321, 0.7381], ["Al", 0.9449, 0.6475, 0.7674], ["Ti", 0.926, 0.4767, 0.7149], ["Ti", 0.935, 0.0536, 0.8163], ["O", 0.3079, 0.6338, 0.9649], ["Ti", 0.1525, 0.1498, 0.937], ["O", 0.4736, 0.4713, 0.6394], ["Ti", 0.3776, 0.512, 0.7769], ["Ti", 0.0366, 0.4528, 0.8935], ["O", 0.1807, 0.3244, 0.9647], ["Ti", 0.1886, 0.0226, 0.6633], ["Ti", 0.8458, 0.0561, 0.8915]]}, "structure_after_r2scan": {"lattice_angstrom": [[9.228, 5.328, 0.0], [-9.228, 5.328, 0.0], [0.0, 0.0, 45.555]], "sites_fractional": [["Si", 0.0001, 0.501, 0.6019], ["Si", 0.1659, 0.8388, 0.6018], ["Si", 0.0016, 0.0012, 0.6005], ["Si", 0.1648, 0.334, 0.6004], ["Si", 0.3292, 0.6649, 0.602], ["Si", 0.3385, 0.1662, 0.6003], ["Si", 0.4939, 0.4944, 0.6036], ["Si", 0.6671, 0.8339, 0.6008], ["Si", 0.5008, 0.0005, 0.6012], ["Si", 0.6654, 0.3313, 0.6016], ["Si", 0.8328, 0.6726, 0.6026], ["Si", 0.831, 0.1665, 0.6005], ["C", 0.1654, 0.6697, 0.5884], ["C", 0.3349, 0.9996, 0.5871], ["C", 0.1696, 0.1681, 0.5883], ["C", 0.3326, 0.5002, 0.5879], ["C", 0.4987, 0.832, 0.5887], ["C", 0.5011, 0.3347, 0.5878], ["C", 0.6618, 0.6636, 0.589], ["C", 0.8342, 0.0006, 0.5873], ["C", 0.6659, 0.167, 0.5869], ["C", 0.8326, 0.5023, 0.5899], ["C", 0.9989, 0.8342, 0.5871], ["C", 0.998, 0.3332, 0.5874], ["Si", 0.1664, 0.6674, 0.5467], ["Si", 0.3338, 0.9997, 0.5461], ["Si", 0.1673, 0.1669, 0.5463], ["Si", 0.3337, 0.5002, 0.5465], ["Si", 0.4994, 0.8327, 0.5466], ["Si", 0.5003, 0.3337, 0.5464], ["Si", 0.6652, 0.6655, 0.5469], ["Si", 0.8335, 1.0, 0.546], ["Si", 0.6663, 0.1667, 0.546], ["Si", 0.8333, 0.5006, 0.5471], ["Si", 0.9996, 0.833, 0.5462], ["Si", 0.9994, 0.3333, 0.5462], ["C", 0.1667, 0.5, 0.5326], ["C", 0.3333, 0.8333, 0.5326], ["C", 0.1667, 1.0, 0.5326], ["C", 0.3333, 0.3333, 0.5326], ["C", 0.5, 0.6667, 0.5326], ["C", 0.5, 0.1667, 0.5326], ["C", 0.6667, 0.5, 0.5326], ["C", 0.8333, 0.8333, 0.5326], ["C", 0.6667, 1.0, 0.5326], ["C", 0.8333, 0.3333, 0.5326], ["C", 0.0, 0.6667, 0.5326], ["C", 0.0, 0.1667, 0.5326], ["Si", 0.1667, 0.5, 0.491], ["Si", 0.3333, 0.8333, 0.491], ["Si", 0.1667, 1.0, 0.491], ["Si", 0.3333, 0.3333, 0.491], ["Si", 0.5, 0.6667, 0.491], ["Si", 0.5, 0.1667, 0.491], ["Si", 0.6667, 0.5, 0.491], ["Si", 0.8333, 0.8333, 0.491], ["Si", 0.6667, 1.0, 0.491], ["Si", 0.8333, 0.3333, 0.491], ["Si", 0.0, 0.6667, 0.491], ["Si", 0.0, 0.1667, 0.491], ["C", 0.1667, 0.6667, 0.4772], ["C", 0.3333, 0.0, 0.4772], ["C", 0.1667, 0.1667, 0.4772], ["C", 0.3333, 0.5, 0.4772], ["C", 0.5, 0.8333, 0.4772], ["C", 0.5, 0.3333, 0.4772], ["C", 0.6667, 0.6667, 0.4772], ["C", 0.8333, 0.0, 0.4772], ["C", 0.6667, 0.1667, 0.4772], ["C", 0.8333, 0.5, 0.4772], ["C", 0.0, 0.8333, 0.4772], ["C", 0.0, 0.3333, 0.4772], ["Si", 0.1667, 0.6667, 0.4357], ["Si", 0.3333, 0.0, 0.4357], ["Si", 0.1667, 0.1667, 0.4357], ["Si", 0.3333, 0.5, 0.4357], ["Si", 0.5, 0.8333, 0.4357], ["Si", 0.5, 0.3333, 0.4357], ["Si", 0.6667, 0.6667, 0.4357], ["Si", 0.8333, 0.0, 0.4357], ["Si", 0.6667, 0.1667, 0.4357], ["Si", 0.8333, 0.5, 0.4357], ["Si", 0.0, 0.8333, 0.4357], ["Si", 0.0, 0.3333, 0.4357], ["C", 1.0, 0.5, 0.4221], ["C", 0.1667, 0.8333, 0.4221], ["C", 0.0, 0.0, 0.4221], ["C", 0.1667, 0.3333, 0.4221], ["C", 0.3333, 0.6667, 0.4221], ["C", 0.3333, 0.1667, 0.4221], ["C", 0.5, 0.5, 0.4221], ["C", 0.6667, 0.8333, 0.4221], ["C", 0.5, 1.0, 0.4221], ["C", 0.6667, 0.3333, 0.4221], ["C", 0.8333, 0.6667, 0.4221], ["C", 0.8333, 0.1667, 0.4221], ["Si", 1.0, 0.5, 0.3805], ["Si", 0.1667, 0.8333, 0.3805], ["Si", 0.0, 0.0, 0.3805], ["Si", 0.1667, 0.3333, 0.3805], ["Si", 0.3333, 0.6667, 0.3805], ["Si", 0.3333, 0.1667, 0.3805], ["Si", 0.5, 0.5, 0.3805], ["Si", 0.6667, 0.8333, 0.3805], ["Si", 0.5, 1.0, 0.3805], ["Si", 0.6667, 0.3333, 0.3805], ["Si", 0.8333, 0.6667, 0.3805], ["Si", 0.8333, 0.1667, 0.3805], ["C", 0.1667, 0.6667, 0.3666], ["C", 0.3333, 0.0, 0.3666], ["C", 0.1667, 0.1667, 0.3666], ["C", 0.3333, 0.5, 0.3666], ["C", 0.5, 0.8333, 0.3666], ["C", 0.5, 0.3333, 0.3666], ["C", 0.6667, 0.6667, 0.3666], ["C", 0.8333, 0.0, 0.3666], ["C", 0.6667, 0.1667, 0.3666], ["C", 0.8333, 0.5, 0.3666], ["C", 0.0, 0.8333, 0.3666], ["C", 0.0, 0.3333, 0.3666], ["H", 0.1667, 0.6667, 0.3431], ["H", 0.3333, 0.0, 0.3431], ["H", 0.1667, 0.1667, 0.3431], ["H", 0.3333, 0.5, 0.3431], ["H", 0.5, 0.8333, 0.3431], ["H", 0.5, 0.3333, 0.3431], ["H", 0.6667, 0.6667, 0.3431], ["H", 0.8333, 0.0, 0.3431], ["H", 0.6667, 0.1667, 0.3431], ["H", 0.8333, 0.5, 0.3431], ["H", 0.0, 0.8333, 0.3431], ["H", 0.0, 0.3333, 0.3431], ["Si", 0.9981, 0.5006, 0.0], ["Si", 0.1721, 0.8306, 0.9991], ["Si", 0.004, 0.0016, 0.0003], ["Si", 0.1672, 0.3292, 0.0006], ["Si", 0.3307, 0.6607, 0.001], ["Si", 0.3339, 0.1655, 0.0008], ["Si", 0.4975, 0.4976, 0.0007], ["Si", 0.6676, 0.8352, 0.9985], ["Si", 0.5003, 0.9999, 0.0007], ["Si", 0.664, 0.3362, 0.0001], ["Si", 0.8358, 0.6658, 0.9982], ["Si", 0.8334, 0.1671, 0.9997], ["C", 0.1668, 0.665, 0.0144], ["C", 0.334, 0.9989, 0.0136], ["C", 0.1685, 0.1656, 0.0149], ["C", 0.3327, 0.4976, 0.0147], ["C", 0.4987, 0.8312, 0.0132], ["C", 0.498, 0.3325, 0.0146], ["C", 0.6679, 0.6669, 0.0118], ["C", 0.8351, 0.9997, 0.0135], ["C", 0.6662, 0.1683, 0.0135], ["C", 0.8322, 0.4998, 0.0137], ["C", 0.0031, 0.8321, 0.0122], ["C", 0.0007, 0.3334, 0.0129], ["Si", 0.1666, 0.6665, 0.0554], ["Si", 0.3332, 0.9995, 0.0552], ["Si", 0.1671, 0.1666, 0.0556], ["Si", 0.333, 0.4994, 0.0556], ["Si", 0.4997, 0.8328, 0.055], ["Si", 0.4994, 0.333, 0.0556], ["Si", 0.6673, 0.667, 0.0544], ["Si", 0.8337, 0.9998, 0.0549], ["Si", 0.6665, 0.1672, 0.055], ["Si", 0.833, 0.5, 0.055], ["Si", 0.0005, 0.8327, 0.0545], ["Si", 0.0, 0.3332, 0.0548], ["C", 0.1667, 0.5, 0.069], ["C", 0.3333, 0.8333, 0.069], ["C", 0.1667, 1.0, 0.069], ["C", 0.3333, 0.3333, 0.069], ["C", 0.5, 0.6667, 0.069], ["C", 0.5, 0.1667, 0.069], ["C", 0.6667, 0.5, 0.069], ["C", 0.8333, 0.8333, 0.069], ["C", 0.6667, 1.0, 0.069], ["C", 0.8333, 0.3333, 0.069], ["C", 0.0, 0.6667, 0.069], ["C", 0.0, 0.1667, 0.069], ["Si", 0.1667, 0.5, 0.1105], ["Si", 0.3333, 0.8333, 0.1105], ["Si", 0.1667, 1.0, 0.1105], ["Si", 0.3333, 0.3333, 0.1105], ["Si", 0.5, 0.6667, 0.1105], ["Si", 0.5, 0.1667, 0.1105], ["Si", 0.6667, 0.5, 0.1105], ["Si", 0.8333, 0.8333, 0.1105], ["Si", 0.6667, 1.0, 0.1105], ["Si", 0.8333, 0.3333, 0.1105], ["Si", 0.0, 0.6667, 0.1105], ["Si", 0.0, 0.1667, 0.1105], ["C", 0.1667, 0.6667, 0.1244], ["C", 0.3333, 0.0, 0.1244], ["C", 0.1667, 0.1667, 0.1244], ["C", 0.3333, 0.5, 0.1244], ["C", 0.5, 0.8333, 0.1244], ["C", 0.5, 0.3333, 0.1244], ["C", 0.6667, 0.6667, 0.1244], ["C", 0.8333, 0.0, 0.1244], ["C", 0.6667, 0.1667, 0.1244], ["C", 0.8333, 0.5, 0.1244], ["C", 0.0, 0.8333, 0.1244], ["C", 0.0, 0.3333, 0.1244], ["Si", 0.1667, 0.6667, 0.1658], ["Si", 0.3333, 0.0, 0.1658], ["Si", 0.1667, 0.1667, 0.1658], ["Si", 0.3333, 0.5, 0.1658], ["Si", 0.5, 0.8333, 0.1658], ["Si", 0.5, 0.3333, 0.1658], ["Si", 0.6667, 0.6667, 0.1658], ["Si", 0.8333, 0.0, 0.1658], ["Si", 0.6667, 0.1667, 0.1658], ["Si", 0.8333, 0.5, 0.1658], ["Si", 0.0, 0.8333, 0.1658], ["Si", 0.0, 0.3333, 0.1658], ["C", 1.0, 0.5, 0.1795], ["C", 0.1667, 0.8333, 0.1795], ["C", 0.0, 0.0, 0.1795], ["C", 0.1667, 0.3333, 0.1795], ["C", 0.3333, 0.6667, 0.1795], ["C", 0.3333, 0.1667, 0.1795], ["C", 0.5, 0.5, 0.1795], ["C", 0.6667, 0.8333, 0.1795], ["C", 0.5, 1.0, 0.1795], ["C", 0.6667, 0.3333, 0.1795], ["C", 0.8333, 0.6667, 0.1795], ["C", 0.8333, 0.1667, 0.1795], ["Si", 1.0, 0.5, 0.2211], ["Si", 0.1667, 0.8333, 0.2211], ["Si", 0.0, 0.0, 0.2211], ["Si", 0.1667, 0.3333, 0.2211], ["Si", 0.3333, 0.6667, 0.2211], ["Si", 0.3333, 0.1667, 0.2211], ["Si", 0.5, 0.5, 0.2211], ["Si", 0.6667, 0.8333, 0.2211], ["Si", 0.5, 1.0, 0.2211], ["Si", 0.6667, 0.3333, 0.2211], ["Si", 0.8333, 0.6667, 0.2211], ["Si", 0.8333, 0.1667, 0.2211], ["C", 0.1667, 0.6667, 0.2349], ["C", 0.3333, 0.0, 0.2349], ["C", 0.1667, 0.1667, 0.2349], ["C", 0.3333, 0.5, 0.2349], ["C", 0.5, 0.8333, 0.2349], ["C", 0.5, 0.3333, 0.2349], ["C", 0.6667, 0.6667, 0.2349], ["C", 0.8333, 0.0, 0.2349], ["C", 0.6667, 0.1667, 0.2349], ["C", 0.8333, 0.5, 0.2349], ["C", 0.0, 0.8333, 0.2349], ["C", 0.0, 0.3333, 0.2349], ["H", 0.1667, 0.6667, 0.2584], ["H", 0.3333, 0.0, 0.2584], ["H", 0.1667, 0.1667, 0.2584], ["H", 0.3333, 0.5, 0.2584], ["H", 0.5, 0.8333, 0.2584], ["H", 0.5, 0.3333, 0.2584], ["H", 0.6667, 0.6667, 0.2584], ["H", 0.8333, 0.0, 0.2584], ["H", 0.6667, 0.1667, 0.2584], ["H", 0.8333, 0.5, 0.2584], ["H", 0.0, 0.8333, 0.2584], ["H", 0.0, 0.3333, 0.2584], ["O", 0.5134, 0.008, 0.6374], ["O", 0.1795, 0.3918, 0.7538], ["O", 0.4416, 0.1664, 0.812], ["O", 0.3094, 0.6465, 0.638], ["O", 0.0087, 0.1161, 0.9122], ["O", 0.0802, 0.7137, 0.8576], ["Ti", 0.5155, 0.1747, 0.6619], ["Ti", 0.7009, 0.2356, 0.8965], ["O", 0.0273, 0.8059, 0.7471], ["Ti", 0.1611, 0.4883, 0.6568], ["O", 0.5907, 0.2046, 0.8645], ["O", 0.8467, 0.6677, 0.962], ["Ti", 0.5919, 0.6571, 0.8959], ["O", 0.7517, 0.7388, 0.6952], ["O", 0.0024, 0.523, 0.9648], ["O", 0.7274, 0.8508, 0.8932], ["O", 0.5779, 0.2344, 0.7546], ["Ti", 0.3581, 0.0099, 0.9358], ["O", 0.0198, 0.0669, 0.7635], ["Ti", 0.2223, 0.5342, 0.7217], ["O", 0.3549, 0.159, 0.6366], ["O", 0.3369, 0.2739, 0.8599], ["O", 0.0464, 0.4214, 0.6945], ["Al", 0.3199, 0.4789, 0.942], ["O", 0.8304, 0.4279, 0.9062], ["Ti", 0.9981, 0.2237, 0.7627], ["O", 0.5142, 0.1917, 0.9193], ["O", 0.6646, 0.8305, 0.7444], ["O", 0.6852, 0.8526, 0.6373], ["O", 0.6525, 0.5293, 0.915], ["Ti", 0.3977, 0.8864, 0.7008], ["O", 0.3239, 0.8744, 0.9094], ["O", 0.526, 0.819, 0.6889], ["O", 0.2994, 0.4907, 0.6884], ["O", 0.297, 0.4048, 0.8108], ["O", 0.9449, 0.7698, 0.9034], ["O", 0.1539, 0.4676, 0.9235], ["O", 0.5007, 0.2889, 0.6904], ["O", 0.02, 0.9045, 0.6873], ["O", 0.9797, 0.6688, 0.8014], ["Ti", 0.1124, 0.8158, 0.8242], ["Ti", 0.5965, 0.4113, 0.7326], ["O", 0.201, 0.0151, 0.9174], ["O", 0.6473, 0.3559, 0.9647], ["O", 0.4961, 0.4325, 0.7629], ["Ti", 0.5164, 0.3589, 0.9376], ["O", 0.2523, 0.972, 0.857], ["Al", 0.1636, 0.6408, 0.9463], ["O", 0.2438, 0.7102, 0.7089], ["O", 0.1681, 0.4545, 0.8655], ["O", 0.4753, 0.4827, 0.9647], ["O", 0.1607, 0.3442, 0.6366], ["O", 0.8846, 0.2533, 0.8836], ["Ti", 0.1403, 0.8326, 0.8917], ["Ti", 0.13, 0.9739, 0.7708], ["O", 0.5063, 0.0025, 0.9636], ["O", 0.7345, 0.3408, 0.7123], ["Ti", 0.914, 0.7499, 0.7119], ["Ti", 0.6051, 0.8513, 0.782], ["O", 0.1665, 0.8694, 0.6369], ["Ti", 0.4342, 0.0657, 0.7803], ["O", 0.0086, 0.0036, 0.637], ["O", 0.4476, 0.623, 0.9177], ["O", 0.0132, 0.4959, 0.6377], ["O", 0.3336, 0.3267, 0.9226], ["O", 0.296, 0.0958, 0.7564], ["O", 0.6492, 0.3112, 0.6376], ["Al", 0.6689, 0.0079, 0.9488], ["O", 0.5322, 0.5106, 0.7081], ["Ti", 0.573, 0.7135, 0.7141], ["O", 0.4717, 0.9734, 0.7351], ["Ti", 0.4059, 0.1544, 0.8514], ["O", 0.4678, 0.6733, 0.7926], ["O", 0.8277, 0.1798, 0.743], ["O", 0.9202, 0.0533, 0.8531], ["O", 0.8337, 0.7068, 0.6378], ["O", 0.0305, 0.0209, 0.9649], ["O", 0.788, 0.5704, 0.7421], ["Ti", 0.6915, 0.0124, 0.6611], ["O", 0.9611, 0.2155, 0.8004], ["O", 0.6838, 0.0585, 0.9116], ["O", 0.3381, 0.1605, 0.9642], ["O", 0.0198, 0.53, 0.7462], ["O", 0.8233, 0.0017, 0.6816], ["Ti", 0.3924, 0.3804, 0.6759], ["O", 0.0599, 0.9582, 0.8121], ["Ti", 0.8667, 0.609, 0.9253], ["Ti", 0.32, 0.4322, 0.851], ["O", 0.2483, 0.8971, 0.7922], ["O", 0.8166, 0.1581, 0.9644], ["O", 0.3294, 0.9993, 0.683], ["O", 0.6639, 0.8541, 0.9631], ["O", 0.6106, 0.0968, 0.688], ["Ti", 0.6566, 0.1547, 0.7299], ["O", 0.0775, 0.6459, 0.9128], ["O", 0.4961, 0.578, 0.8605], ["O", 0.2329, 0.2027, 0.6788], ["O", 0.9475, 0.6293, 0.6912], ["O", 0.761, 0.898, 0.8043], ["Ti", 0.849, 0.8594, 0.6604], ["O", 0.8158, 0.1549, 0.6363], ["O", 0.5538, 0.9887, 0.788], ["O", 0.2025, 0.8234, 0.9631], ["O", 0.402, 0.6179, 0.7385], ["Al", 0.9499, 0.6293, 0.7648], ["Ti", 0.9241, 0.4726, 0.7107], ["Ti", 0.9362, 0.0397, 0.8154], ["O", 0.3083, 0.6302, 0.9648], ["Ti", 0.1546, 0.1475, 0.9377], ["O", 0.4735, 0.4699, 0.6397], ["Ti", 0.3721, 0.491, 0.7763], ["Ti", 0.0413, 0.4467, 0.8935], ["O", 0.1824, 0.3209, 0.9648], ["Ti", 0.1849, 0.0173, 0.6631], ["Ti", 0.8495, 0.0499, 0.8907]]}, "definitions": "The barrier for holes is the channel's valence edge less the insulator's, and that for electrons is the insulator's conduction edge less the channel's. By our own rule, the glass's valence edge passes over one filled level for every 20 anions, which in oxides usually puts it 0.2 to 0.7 eV under the highest, and with nitrogen can put it further. Its conduction edge passes over up to as many empty levels that are spread over fewer than ten atoms.", "run_times": ["r²SCAN and HSE06 on the channel's crystal (8 atoms): 8 s on 16 vCPUs (Intel Xeon).", "melt, quench and vibrations of the glass with PET-MAD, 6 runs (106 atoms): 2,330 to 3,290 s each on 4 vCPUs (AMD EPYC).", "r²SCAN relaxation of the glass in the DFT code, 6 runs (106 atoms): 191 to 702 s each on 16 vCPUs (AMD EPYC, Intel Xeon).", "levels of the glass in the DFT code, once with HSE06 and twice with dielectric-dependent PBE0, 6 runs (106 atoms): 245 to 395 s each on 16 vCPUs (AMD EPYC).", "melt and quench of the insulator on the channel with PET-MAD, 10 runs (283 atoms): 729 to 1,799 s each on 16 vCPUs (AMD EPYC, Intel Xeon).", "r²SCAN relaxation of the stack in the DFT code, 10 runs (379 atoms): 219 to 431 s each on 16 vCPUs (AMD EPYC, Intel Xeon)."]}